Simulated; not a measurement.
{"formula": "Ba2PdGa", "space_group": "R3m", "property": "Bader charges", "method": {"name": "r²SCAN+rVV10, with Bader's analysis of the density", "program": "our DFT code", "known_error": "In our tests on over 100 crystals, our DFT code's and VASP's mean charges of an element differed by 0.01 e in the median, and by about 0.3 e at most, in perchlorates, where our DFT code's match a calculation with all the electrons."}, "notes": ["A Bader charge is not an oxidation state: in a salt it's usually smaller, and in an alloy it also counts how the atoms share the space.", "Our own script averages the atoms' charges, and gives any maximum of the density on a bond between two like atoms of a non-metal or metalloid to those atoms.", "Electrons between the atoms, as in an electride, count as an atom's unless the density has a maximum there."], "caution": "The crystal's structure or ground state is in some doubt; see the notes after the results.", "structure": {"cell": {"a": 4.511, "c": 25.917}, "sites": [["Ba", "3a", 0, 0, 0], ["Ba", "3a", 0, 0, 0.1651], ["Pd", "3a", 0, 0, 0.4159], ["Ga", "3a", 0, 0, 0.7492]], "relaxed_in": "r²SCAN+rVV10", "starting_structure": "a calculated one from the Alexandria database"}, "values": {"mean_charges_e": {"Ba": 0.82, "Pd": -1.17, "Ga": -0.48}, "mean_basin_volumes_Å3": {"Ba": 48.0, "Pd": 29.6, "Ga": 26.6}}, "ground_state": {"method": "r²SCAN+rVV10", "program": "our DFT code", "energy_above_hull_meV_per_atom": 6, "magnetic_order": "ferromagnetic", "kind_of_order_is_decided_in_this_method": false}, "notes_on_the_results": {"notes": ["The remaining notes are on the crystal's structure and ground state.", "The magnetic order is undecided, since no order with opposed spins was tried. DFT often gives a metal weak moments that the real one lacks, so this one's may not be real."]}, "run_times": {"this_property": ["Our DFT code, r²SCAN+rVV10 single point with Bader charges (4 atoms, 1,350 k-points, spin-polarised): 43 s on 16 vCPUs (AMD EPYC)."]}}